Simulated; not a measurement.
{"material": "Cu(111) on BaO(001) (rock salt structure)", "family": "metal films on oxides and halides", "design": {"metal": "Cu(111)", "substrate": "BaO(001)"}, "interface": "Cu(111) on BaO(001) (rock salt structure)", "metal_structure": "fcc", "model": "A clean film on a clean face, at 0 K. It is strained to a common cell with at least six of its atoms to a layer, and never to a smaller one or a multiple of that, even where the two lattices match, so it usually meets the face at many different sites. The work of adhesion is the work to part them, or twice the metal's surface energy if that is less. The contact angle follows from it by the Young–Dupré equation.", "method": "r²SCAN+rVV10 with PAW at 450 eV, in the DFT code. The learned potential PET-MAD searched for the face's reconstruction and the film's placing, and DFT relaxed the lowest that it found, with the ceramic's lower half held and the film's outer layers rigid. There is no dipole correction. Each material's crystal and surface energy, and an insulator's band edges, were calculated once beforehand, and aren't among this design's timed runs.", "check_against_measurements": {"summary": "The work of adhesion was compared with published wetting, mostly read at second hand (Harding 1970, Ogino 1973, Li 1992, Gladkikh 2015, and others). Nearly all is of liquid drops, whose works were divided by 0.78, the median ratio of the liquids' measured tensions to the calculated surface energies. On 46 pairs, changes were 0.73 J/m² off, against 0.84 for predicting none, but changes of substrate alone were no better than predicting none, and Fe, Co and Ni on silica came out about 1 J/m² too low. So the least change is supported only for a change of metal. A single contact angle, fitted to all pairs, does better, at 0.60. Pairs that reacted in the laboratory were left out, though some are allowed here, such as Ti on MgO. The angle was not scored, and the height and the barrier are unchecked. Three pairs that were found later, on Y₂O₃ and BaTiO₃, were missed by 0.4 to 0.6 J/m², and leave those figures nearly as they are. Only 16 of the listed crystals were compared, so the rest are unchecked, as are films of Sb, Bi and compounds.", "properties": {"work of adhesion": {"bar": "missed, with an error in a change of 0.73 J/m² where at most 0.45 was allowed, and 73% of signs right where 80% were needed", "least_change_taken_as_resolved": "0.8 J/m²"}}, "failed": {"a work of adhesion's change between two substrates": "an error in a change of 0.68 J/m², against a bar of 0.45 and 0.60 for predicting no change"}}, "work_of_adhesion_J_per_m2": 0.81, "work_to_part_J_per_m2": 0.81, "work_to_part_before_sides_relax_J_per_m2": 1.31, "work_to_part_by_PET_MAD_J_per_m2": 0.55, "given_back_as_sides_relax_J_per_m2": {"film": 0.29, "ceramic": 0.21}, "contact_angle_degrees": 124, "metal_surface_energy_J_per_m2": 1.85, "ceramic_surface_energy_mean_of_both_faces_J_per_m2": 0.56, "first_layer_above_highest_ceramic_atom_angstrom": 2.56, "first_layer_to_nearest_ceramic_atom": {"Cu–Ba": {"least_angstrom": 3.16, "mean_angstrom": 3.41, "film_atoms": 22, "film_atoms_near_the_least": 16, "near_means_within_angstrom": 0.35}, "Cu–O": {"least_angstrom": 1.93, "mean_angstrom": 3.37, "film_atoms": 22, "film_atoms_near_the_least": 3, "near_means_within_angstrom": 0.35}}, "in_the_top_angstrom_of_a_cell_of_the_bare_face": "1 Ba and 1 O", "area_angstrom2": 121.8, "film_principal_strains": [0.0204, -0.012], "angle_as_laid_between_film_shortest_in_plane_bond_and_face_shortest_repeat_degrees": 4.1, "k_mesh": [3, 2, 1], "electron_barrier_with_HSE06_edges_eV": 1.7, "ceramic_HSE06_gap_on_its_mesh_eV": 3.27, "barrier_range_over_the_middle_atoms_eV": 0.98, "barrier_definition": "The bulk's HSE06 conduction edge, lined up on the electrostatic potential at the slab's middle atoms, less the slab's r²SCAN+rVV10 Fermi level. The range is the span of those atoms' line-ups. That span is between single sites of a thin, relaxed slab, and isn't the mean's error. In 173 test designs the innermost atoms alone moved the mean by at most about 0.25 eV.", "bulk_HSE06_and_r2SCAN_edges_seconds_on_16_CPUs": 16, "structure_relaxed_by_PET_MAD": {"cell_angstrom": [[3.902, 7.803, 0.0], [-11.705, 7.803, 0.0], [0.0, 0.0, 25.755]], "elements": ["Ba", "Ba", "Ba", "Ba", "Ba", "Ba", "Ba", "Ba", "O", "O", "O", "O", "O", "O", "O", "O", "Ba", "Ba", "Ba", "Ba", "Ba", "Ba", "Ba", "Ba", "O", "O", "O", "O", "O", "O", "O", "O", "Ba", "Ba", "Ba", "Ba", "Ba", "Ba", "Ba", "Ba", "O", "O", "O", "O", "O", "O", "O", "O", "Cu", "Cu", "Cu", "Cu", "Cu", "Cu", "Cu", "Cu", "Cu", "Cu", "Cu", "Cu", "Cu", "Cu", "Cu", "Cu", "Cu", "Cu", "Cu", "Cu", "Cu", "Cu", "Cu", "Cu", "Cu", "Cu", "Cu", "Cu", "Cu", "Cu", "Cu", "Cu", "Cu", "Cu", "Cu", "Cu", "Cu", "Cu", "Cu", "Cu", "Cu", "Cu", "Cu", "Cu", "Cu", "Cu", "Cu", "Cu", "Cu", "Cu", "Cu", "Cu", "Cu", "Cu", "Cu", "Cu", "Cu", "Cu", "Cu", "Cu", "Cu", "Cu", "Cu", "Cu", "Cu", "Cu", "Cu", "Cu", "Cu", "Cu", "Cu", "Cu", "Cu", "Cu", "Cu", "Cu", "Cu", "Cu", "Cu", "Cu", "Cu", "Cu", "Cu", "Cu", "Cu", "Cu", "Cu", "Cu"], "positions_angstrom": [[-5.854, 9.75, 5.5], [-5.854, 13.652, 5.5], [-1.952, 5.848, 5.5], [-1.952, 9.75, 5.5], [-5.854, 5.848, 5.5], [-9.756, 9.75, 5.5], [1.949, 5.848, 5.5], [-1.952, 1.947, 5.5], [-7.83, 11.689, 5.596], [3.875, 7.787, 5.596], [-3.928, 7.787, 5.596], [-3.928, 11.689, 5.596], [-7.83, 7.787, 5.596], [-0.027, 3.886, 5.596], [-0.027, 7.787, 5.596], [-3.928, 3.886, 5.596], [-7.803, 7.803, 8.231], [-7.803, 11.705, 8.231], [-3.902, 3.902, 8.231], [-3.902, 7.803, 8.231], [-3.902, 11.705, 8.231], [0.0, 0.0, 8.231], [0.0, 3.902, 8.231], [0.0, 7.803, 8.231], [-5.852, 9.754, 8.231], [-5.852, 13.656, 8.231], [-1.951, 5.852, 8.231], [-1.951, 9.754, 8.231], [-5.852, 5.852, 8.231], [-9.754, 9.754, 8.231], [1.951, 5.852, 8.231], [-1.951, 1.951, 8.231], [-6.023, 9.744, 11.058], [-5.857, 13.694, 11.043], [-1.878, 5.932, 11.087], [-2.012, 9.65, 11.094], [-5.82, 5.986, 11.11], [-9.743, 9.694, 11.034], [2.118, 5.854, 11.048], [-1.965, 1.802, 11.106], [-7.785, 11.705, 10.793], [-11.683, 7.847, 10.821], [-3.864, 7.714, 10.828], [-4.024, 11.586, 11.45], [-7.803, 7.742, 10.827], [0.148, 3.975, 11.422], [-0.011, 7.862, 10.826], [-3.885, 3.884, 11.37], [-9.217, 15.881, 14.149], [-9.429, 18.384, 14.17], [-11.679, 19.467, 13.33], [-13.918, 20.517, 14.168], [-16.263, 21.572, 14.154], [-6.902, 14.847, 14.112], [-7.42, 19.719, 13.366], [-9.566, 20.854, 14.181], [-11.838, 21.936, 14.127], [-14.144, 23.022, 14.154], [-16.459, 24.056, 14.096], [-7.105, 17.341, 14.153], [-7.437, 22.25, 14.096], [-9.731, 23.355, 14.157], [-12.029, 24.459, 14.088], [-14.33, 25.497, 14.188], [-4.952, 18.751, 14.098], [-11.526, 16.973, 14.127], [-13.785, 18.05, 14.194], [-12.052, 27.009, 13.39], [-14.504, 27.954, 14.098], [-5.13, 21.204, 14.185], [-8.336, 14.705, 16.179], [-8.524, 17.192, 16.175], [-10.842, 18.272, 16.136], [-13.084, 19.327, 16.146], [-15.421, 20.355, 16.122], [-17.733, 21.453, 16.152], [-6.393, 18.641, 16.117], [-8.653, 19.669, 16.124], [-11.012, 20.71, 16.128], [-13.298, 21.808, 16.174], [-15.606, 22.868, 16.173], [-6.205, 16.139, 16.153], [-6.589, 21.072, 16.126], [-8.872, 22.15, 16.172], [-11.181, 23.227, 16.166], [-13.466, 24.298, 16.175], [-15.791, 25.355, 16.162], [-10.656, 15.765, 16.16], [-9.047, 24.641, 16.184], [-11.362, 25.724, 16.128], [-13.6, 26.792, 16.116], [-4.24, 20.018, 16.164], [-7.472, 13.517, 18.199], [-7.649, 16.0, 18.199], [-9.954, 17.064, 18.199], [-12.26, 18.128, 18.199], [-14.566, 19.192, 18.199], [-16.871, 20.257, 18.199], [-5.521, 17.419, 18.199], [-7.826, 18.483, 18.199], [-10.132, 19.547, 18.199], [-12.437, 20.611, 18.199], [-14.743, 21.675, 18.199], [-17.048, 22.739, 18.199], [-5.698, 19.902, 18.199], [-8.004, 20.966, 18.199], [-10.309, 22.03, 18.199], [-12.615, 23.094, 18.199], [-14.92, 24.158, 18.199], [-5.876, 22.385, 18.199], [-8.181, 23.449, 18.199], [-10.486, 24.513, 18.199], [-12.792, 25.577, 18.199], [-15.098, 26.641, 18.199], [-9.127, 15.882, 20.255], [-9.304, 18.365, 20.255], [-11.61, 19.429, 20.255], [-13.915, 20.493, 20.255], [-16.221, 21.557, 20.255], [-6.821, 14.818, 20.255], [-7.176, 19.784, 20.255], [-9.482, 20.848, 20.255], [-11.787, 21.912, 20.255], [-14.092, 22.976, 20.255], [-16.398, 24.04, 20.255], [-6.999, 17.301, 20.255], [-7.353, 22.266, 20.255], [-9.659, 23.331, 20.255], [-11.964, 24.395, 20.255], [-14.27, 25.459, 20.255], [-4.87, 18.72, 20.255], [-11.432, 16.946, 20.255], [-13.738, 18.01, 20.255], [-12.142, 26.878, 20.255], [-14.447, 27.942, 20.255], [-5.048, 21.202, 20.255]]}, "structure_relaxed_by_DFT": {"cell_angstrom": [[3.902, 7.803, 0.0], [-11.705, 7.803, 0.0], [0.0, 0.0, 25.755]], "elements": ["Ba", "Ba", "Ba", "Ba", "Ba", "Ba", "Ba", "Ba", "O", "O", "O", "O", "O", "O", "O", "O", "Ba", "Ba", "Ba", "Ba", "Ba", "Ba", "Ba", "Ba", "O", "O", "O", "O", "O", "O", "O", "O", "Ba", "Ba", "Ba", "Ba", "Ba", "Ba", "Ba", "Ba", "O", "O", "O", "O", "O", "O", "O", "O", "Cu", "Cu", "Cu", "Cu", "Cu", "Cu", "Cu", "Cu", "Cu", "Cu", "Cu", "Cu", "Cu", "Cu", "Cu", "Cu", "Cu", "Cu", "Cu", "Cu", "Cu", "Cu", "Cu", "Cu", "Cu", "Cu", "Cu", "Cu", "Cu", "Cu", "Cu", "Cu", "Cu", "Cu", "Cu", "Cu", "Cu", "Cu", "Cu", "Cu", "Cu", "Cu", "Cu", "Cu", "Cu", "Cu", "Cu", "Cu", "Cu", "Cu", "Cu", "Cu", "Cu", "Cu", "Cu", "Cu", "Cu", "Cu", "Cu", "Cu", "Cu", "Cu", "Cu", "Cu", "Cu", "Cu", "Cu", "Cu", "Cu", "Cu", "Cu", "Cu", "Cu", "Cu", "Cu", "Cu", "Cu", "Cu", "Cu", "Cu", "Cu", "Cu", "Cu", "Cu", "Cu", "Cu", "Cu", "Cu"], "positions_angstrom": [[-5.854, 9.75, 5.5], [-5.854, 13.652, 5.5], [-1.952, 5.848, 5.5], [-1.952, 9.75, 5.5], [-5.854, 5.848, 5.5], [-9.756, 9.75, 5.5], [1.949, 5.848, 5.5], [-1.952, 1.947, 5.5], [-7.83, 11.689, 5.596], [3.875, 7.787, 5.596], [-3.928, 7.787, 5.596], [-3.928, 11.689, 5.596], [-7.83, 7.787, 5.596], [-0.027, 3.886, 5.596], [-0.027, 7.787, 5.596], [-3.928, 3.886, 5.596], [-7.803, 7.803, 8.231], [-7.803, 11.705, 8.231], [-3.902, 3.902, 8.231], [-3.902, 7.803, 8.231], [-3.902, 11.705, 8.231], [0.0, 0.0, 8.231], [0.0, 3.902, 8.231], [0.0, 7.803, 8.231], [-5.852, 9.754, 8.231], [-5.852, 13.656, 8.231], [-1.951, 5.852, 8.231], [-1.951, 9.754, 8.231], [-5.852, 5.852, 8.231], [-9.754, 9.754, 8.231], [1.951, 5.852, 8.231], [-1.951, 1.951, 8.231], [-5.966, 9.713, 11.005], [-5.895, 13.689, 11.032], [-1.906, 5.931, 11.069], [-1.989, 9.658, 11.068], [-5.855, 5.956, 11.082], [-9.704, 9.705, 11.029], [2.066, 5.877, 11.007], [-1.94, 1.83, 11.077], [-7.802, 11.69, 10.782], [-11.694, 7.841, 10.812], [-3.889, 7.736, 10.82], [-4.021, 11.592, 11.466], [-7.807, 7.73, 10.812], [0.13, 3.971, 11.452], [-0.009, 7.842, 10.818], [-3.894, 3.881, 11.38], [-9.218, 15.889, 14.136], [-9.432, 18.383, 14.153], [-11.684, 19.469, 13.314], [-13.933, 20.535, 14.154], [-16.285, 21.586, 14.144], [-6.91, 14.853, 14.116], [-7.417, 19.727, 13.365], [-9.582, 20.861, 14.163], [-11.853, 21.944, 14.107], [-14.16, 23.026, 14.144], [-16.472, 24.069, 14.109], [-7.103, 17.336, 14.142], [-7.448, 22.257, 14.084], [-9.736, 23.363, 14.148], [-12.033, 24.462, 14.076], [-14.329, 25.508, 14.158], [-4.958, 18.756, 14.104], [-11.526, 16.975, 14.102], [-13.783, 18.063, 14.169], [-12.057, 27.009, 13.379], [-14.512, 27.969, 14.102], [-5.144, 21.209, 14.159], [-8.343, 14.71, 16.155], [-8.526, 17.196, 16.153], [-10.843, 18.278, 16.113], [-13.089, 19.336, 16.122], [-15.427, 20.365, 16.102], [-17.735, 21.458, 16.14], [-6.397, 18.643, 16.101], [-8.657, 19.675, 16.099], [-11.014, 20.721, 16.112], [-13.296, 21.816, 16.151], [-15.608, 22.874, 16.155], [-6.211, 16.143, 16.142], [-6.589, 21.076, 16.103], [-8.873, 22.156, 16.148], [-11.185, 23.235, 16.142], [-13.467, 24.307, 16.147], [-15.784, 25.362, 16.14], [-10.66, 15.77, 16.135], [-9.047, 24.65, 16.156], [-11.362, 25.734, 16.099], [-13.607, 26.796, 16.096], [-4.247, 20.027, 16.143], [-7.471, 13.518, 18.168], [-7.648, 16.0, 18.168], [-9.954, 17.065, 18.168], [-12.259, 18.129, 18.168], [-14.564, 19.193, 18.168], [-16.87, 20.257, 18.168], [-5.52, 17.419, 18.168], [-7.825, 18.483, 18.168], [-10.131, 19.548, 18.168], [-12.436, 20.612, 18.168], [-14.742, 21.676, 18.168], [-17.047, 22.74, 18.168], [-5.697, 19.902, 18.168], [-8.003, 20.966, 18.168], [-10.308, 22.03, 18.168], [-12.614, 23.094, 18.168], [-14.919, 24.158, 18.168], [-5.874, 22.385, 18.168], [-8.18, 23.449, 18.168], [-10.486, 24.513, 18.168], [-12.791, 25.577, 18.168], [-15.096, 26.641, 18.168], [-9.126, 15.882, 20.224], [-9.303, 18.365, 20.224], [-11.609, 19.429, 20.224], [-13.914, 20.493, 20.224], [-16.22, 21.557, 20.224], [-6.82, 14.818, 20.224], [-7.175, 19.784, 20.224], [-9.48, 20.848, 20.224], [-11.786, 21.912, 20.224], [-14.092, 22.976, 20.224], [-16.397, 24.04, 20.224], [-6.998, 17.301, 20.224], [-7.352, 22.267, 20.224], [-9.658, 23.331, 20.224], [-11.963, 24.395, 20.224], [-14.269, 25.459, 20.224], [-4.87, 18.72, 20.224], [-11.431, 16.946, 20.224], [-13.737, 18.01, 20.224], [-12.141, 26.878, 20.224], [-14.446, 27.942, 20.224], [-5.047, 21.203, 20.224]]}, "notes_on_the_results": {"warnings": ["The ceramic's top, from which the height is taken, is at its highest O, and 0.51 Å above the bare face's. Of the atoms in its outer 1 Å, 3 of 8 O have risen by 0.52 to 0.61 Å and 4 of 8 Ba have risen by 0.11 to 0.13 Å. The rest have kept their heights within 0.1 Å."]}, "run_times": ["search of a film's placings with PET-MAD (136 atoms): 134 s on 16 vCPUs (AMD EPYC).", "r²SCAN+rVV10 relaxation of a slab, 5 runs (48 to 136 atoms): 29 to 826 s each on 16 vCPUs (AMD EPYC, Intel Xeon).", "r²SCAN+rVV10 levels of a slab (136 atoms): 175 s on 16 vCPUs (AMD EPYC)."]}